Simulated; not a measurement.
{"formula": "BaAu2Se2", "space_group": "I4_1/amd", "property": "surface energy and band edges", "of": {"face": "(0 0 1)", "termination": "half a plane of Au, with Se at 1.57 Å beneath it as cut"}, "method": {"name": "r²SCAN+rVV10 on a slab, with HSE06 for the band edges that are marked so", "program": "dft", "known_error": "In our tests on ten faces, ionisation energies were on average 0.4 eV off in HSE06 and 0.8 in r²SCAN, and up to 1.1 and 1.7 too low (MgO), and seven faces' affinities 0.3 and 0.4 eV off on average, and up to 0.9 and 1.2; the surface energy is untested."}, "notes": ["The band edges are the crystal's own, and leave out the face's states in the gap.", "The cut leaves half of one plane on each side, and a face that ends in a whole plane can have very different values.", "The cut breaks 4.6 Au–Se (2.43 Å) and 4.6 Ba–Se (3.25 Å) bonds per nm², for the two new faces together.", "The slab is bare and stoichiometric. A learned potential (PET-OMat) chose its cut and starting positions, from which r²SCAN+rVV10 relaxed it, with its middle held. A reconstruction may have been missed.", "The values leave out spin–orbit coupling.", "The remaining notes are on the crystal's structure and ground state.", "The gap in r²SCAN+rVV10 is typically 20 to 30% too narrow, by our tests."], "caution": "Some of these results are doubtful; see the notes after them.", "values": {"surface_energy_J_per_m2": 0.47, "ionisation_energy_eV": 4.66, "electron_affinity_eV": 3.03, "ionisation_energy_hse06_eV": 5.03, "electron_affinity_hse06_eV": 2.8, "gap_at_face_eV": 1.07, "empty_surface_states_below_conduction_bottom_eV": 0.56, "tensile_surface_stress_averaged_over_directions_N_per_m": 0.2, "outer_atoms_move_out_from_slab_middle_A": {"Au": -2.11}}, "structure": {"origin_choice": 2, "cell": {"a": 6.562, "c": 13.436}, "sites": [["Ba", "4a", 0, 0.75, 0.125], ["Au", "8d", 0, 0, 0.5], ["Se", "8e", 0, 0.25, 0.1169]], "relaxed_in": "r²SCAN+rVV10", "starting_structure": "a calculated one, made by putting other elements into a structure from the Materials Project or the Crystallography Open Database and relaxing it with the learned potential PET-OMat", "slab": {"atoms": 30, "thickness_A": 20.2, "surface_cell": {"a": 6.56, "b": 6.56, "gamma": 90.0}}}, "ground_state": {"method": "r²SCAN+rVV10", "program": "dft", "energy_above_hull_meV_per_atom": 22, "magnetic_order": "none"}, "notes_on_the_results": {"notes": ["Relaxing moves Au atoms by up to 2.1 Å, so the values are of a face that has rearranged, and may no longer end as it was cut.", "Another cut of this face gives 0.64 J/m²."]}, "run_times": {"this_property": ["The learned potential PET-OMat, first guess at the structure, which DFT may not use (10 atoms): 7 s on 4 vCPUs (AMD EPYC).", "The learned potential PET-OMat, screening and relaxations of candidate slabs, 3 runs (at most 128 atoms): from 59 s (1 face) to 5.6 min (12 faces) on 16 vCPUs, summing to 8.6 min.", "r²SCAN+rVV10 relaxation in a fixed cell, 8 runs (cell with vacuum): from 28 s (60 atoms, 4 k-points, 5 steps) to 4.8 min (100 atoms, 4 k-points, 7 steps) on 16 vCPUs, summing to 13 min.", "r²SCAN+rVV10 single point, 9 runs (cell with vacuum): from 22 s (40 atoms, 9 k-points) to 2.3 min (100 atoms, 4 k-points) on 16 vCPUs, summing to 6.7 min.", "r²SCAN+rVV10 single point, 7 runs: from 14 s (10 atoms, 54 k-points) to 67 s (40 atoms, 4 k-points, cell with vacuum) on 4 vCPUs (Intel Xeon), summing to 5.0 min.", "r²SCAN+rVV10 single point with band energies, 4 runs (cell with vacuum): from 89 s (30 atoms, 25 k-points, bands at 16 k-points) to 8.6 min (100 atoms, 4 k-points, bands at 14 k-points) on 16 vCPUs (Intel Xeon), summing to 15 min.", "r²SCAN+rVV10 single point with band energies (10 atoms, 32 k-points, bands at 1 k-point): 10 s on 4 vCPUs (Intel Xeon).", "HSE06 single point, 5 runs: from 8 s (10 atoms, 32 k-points) to 5.5 min (40 atoms, 4 k-points, cell with vacuum) on 16 vCPUs, summing to 9.9 min.", "Together these used 15 vCPU-hours.", "These runs were for 4 cuts of its faces together."]}}